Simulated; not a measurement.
{"formula": "La3RhTe2", "space_group": "I4/mmm", "property": "electric field gradients and quadrupole couplings", "method": {"name": "r²SCAN+rVV10", "program": "dft", "known_error": "In our tests on 74 crystals, 83 quadrupole couplings of various elements lay typically 10% from the measured ones, and within 25% four times in five, though small ones can be far off."}, "notes": ["The gradients are for atoms at rest. Vzz is the tensor's principal value of largest size. A coupling is the size of eQVzz/h, for the isotope's tabulated quadrupole moment Q (Stone, IAEA, INDC(NDS)-0833, 2021). A site's number counts its element's sites in the structure's order.", "Spin–orbit coupling is left out, which can move the gradients at and beside Te. In our tests it moved some heavy elements' by next to nothing, and Bi's in Bi₂Se₃ by over half."], "caution": "Some of these results are doubtful; see the notes after them.", "values": {"sites": {"La1": {"Vzz_1e21_V_per_m2": 6.94, "asymmetry": 0.0, "Vzz_axis": "along c (towards a neighbouring Te)", "isotope": "139La", "quadrupole_coupling_size_MHz": 34.6, "highest_NQR_line_MHz": 7.41}, "La2": {"Vzz_1e21_V_per_m2": 7.5, "asymmetry": 0.0, "Vzz_axis": "along c (towards a neighbouring Rh)", "isotope": "139La", "quadrupole_coupling_size_MHz": 37.3, "highest_NQR_line_MHz": 8.0}, "Rh": {"Vzz_1e21_V_per_m2": 25.4, "asymmetry": 0.0}, "Te": {"Vzz_1e21_V_per_m2": -3.15, "asymmetry": 0.0}}}, "structure": {"cell": {"a": 4.524, "c": 18.672}, "sites": [["La", "2a", 0, 0, 0], ["La", "4e", 0, 0, 0.3579], ["Rh", "2b", 0, 0, 0.5], ["Te", "4e", 0, 0, 0.1747]], "relaxed_in": "r²SCAN+rVV10", "starting_structure": "a calculated one from the Alexandria database"}, "ground_state": {"method": "r²SCAN+rVV10", "program": "dft", "energy_above_hull_meV_per_atom": 61, "magnetic_order": "none"}, "notes_on_the_results": {"notes": ["At Rh and Te, a coarser mesh of k-points may change the gradient by up to a quarter, or by 0.04 × 10²¹ V/m² where it is small."]}, "run_times": {"this_property": ["r²SCAN+rVV10 single point with electric field gradients, 2 runs (6 atoms): 11 s (1,125 k-points) and 15 s (1,944 k-points) on 16 vCPUs (AMD EPYC)."]}}